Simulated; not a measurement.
{"formula": "Ag2HgGeS4", "space_group": "I-42m", "property": "pair of antisites", "of": {"defect": "Ag and Hg on each other's sites", "charge": 0}, "method": {"name": "r²SCAN supercell, relaxed in a fixed cell", "program": "dft", "known_error": "It wasn't checked against measurement; in our tests larger cells changed it by up to 0.52 eV, and may change it by more where the two atoms aren't neighbours or leave their sites."}, "notes": ["Two nearby atoms of unlike elements, from among Ag, Ge and Hg, were exchanged in a supercell of 64 atoms that repeats every 11.3 Å, and all atoms were relaxed in the fixed cell.", "Only the neutral defect was calculated, though in a crystal with a gap a charged one may cost less.", "The values leave out spin–orbit coupling.", "The remaining notes are on the crystal's structure and ground state.", "r²SCAN puts Cu's and Ag's filled d levels too high, so such a compound's gap is typically 0.6 to 1.1 eV too narrow, and can close."], "values": {"energy_to_exchange_two_nearby_atoms_eV": 0.17}, "structure": {"cell": {"a": 5.627, "c": 11.701}, "sites": [["Ag", "4d", 0, 0.5, 0.25], ["Hg", "2a", 0, 0, 0], ["Ge", "2b", 0, 0, 0.5], ["S", "8i", 0.2232, 0.2232, 0.3837]], "relaxed_in": "r²SCAN", "starting_structure": "a calculated one from the Alexandria database"}, "ground_state": {"method": "r²SCAN", "program": "dft", "energy_above_hull_meV_per_atom": 11, "magnetic_order": "none"}, "notes_on_the_results": {"notes": ["The cheapest pair is Ag–Hg (4.06 Å), whose exchange takes 0.17 eV.", "The mean distance to the atoms that were nearest to each site goes from 2.54 to 2.58 Å with Hg on Ag's site (4 S) and from 2.59 to 2.56 Å with Ag on Hg's site (4 S).", "The crystal's gap in r²SCAN is 0.55 eV, and the swap leaves no level deep in it, and no free electrons or holes.", "A learned potential (PET-OMat) gave DFT its first guess, and found no other low minimum by pushing the atoms around this pair, leaving aside any in which it goes back. Further pairs were relaxed only with that potential, which puts Ge–Hg (3.98 Å) and Ag–Ge (4.06 Å) higher, though it can misrank them.", "The remaining notes are on the crystal's structure and ground state.", "The crystal lies 11 meV per atom above another structure of this formula, one from the Materials Project in space group Pc."]}, "run_times": {"this_property": ["The learned potential PET-OMat, relaxations of a supercell with an antisite pair (64 atoms, 3 defect positions): 59 s on 16 vCPUs (AMD EPYC).", "r²SCAN relaxation in a fixed cell, 2 runs (64 atoms, 9 k-points, 5 steps): 51 to 55 s each on 16 vCPUs (AMD EPYC).", "r²SCAN single point, 3 runs (64 atoms): from 55 s (9 k-points, spin-polarised) to 95 s (32 k-points) on 16 vCPUs (AMD EPYC), summing to 3.6 min.", "r²SCAN single point (8 atoms, 72 k-points): 6 s on 4 vCPUs (AMD EPYC).", "Together these used 1.7 vCPU-hours.", "Its runs, timed or not, include those on the perfect crystal."]}}